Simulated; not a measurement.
{"formula": "Ta2CoRh", "space_group": "P4/mmm", "property": "magnetic ground state among collinear orders", "method": {"name": "r²SCAN", "program": "dft", "known_error": "On metals of V to Ni other than oxides and halides in our tests, it told rightly whether a magnet has a net moment or is an antiferromagnet in 82 of 96, made strong magnets' net moments 14% too large on average, and gave moments to 13 of 22 that have no magnetic order. Its competing phases and elements may have used any of our builds. Put on one zero, their energies agreed within 0.13 meV per atom in nine of ten, but about one magnetic run in fifty ended in another state."}, "notes": ["The moments are spins alone, and a site's is that within a sphere whose radius is about 0.4 of its atom's shortest bond.", "The values with spin–orbit coupling rest on a further run, with no atom moved and the spins started along c. All the others leave it out.", "r²SCAN puts the magnetic metals Cr, Fe and Co too low in energy beside many of their compounds, so one that has been made can seem unstable, most of all where that element is among its competing phases.", "Plain r²SCAN's moments in the antiferromagnetic metals that we tested were about right where the measured ones are large, but 1 to 2 μB too high where those are about 2 μB or less. Plain r²SCAN also gives moments, small or large, to many metals that have no magnetic order."], "caution": "Some of these results are doubtful; see the notes after them.", "structure": {"cell": {"a": 2.893, "c": 7.175}, "sites": [["Ta", "2g", 0, 0, 0.2367], ["Co", "1c", 0.5, 0.5, 0], ["Rh", "1d", 0.5, 0.5, 0.5]], "relaxed_in": "r²SCAN", "starting_structure": "a calculated one from the Alexandria database"}, "values": {"magnetic_order": "antiferromagnetic", "kind_of_order_is_decided_in_this_method": true, "net_moment_μB_per_formula_unit": 0.0, "site_moments_μB": {"Co": [1.48, -1.48], "Rh": [0.26, -0.26]}, "with_spin_orbit": {"sizes_of_spin_moments_μB": {"Co": 1.48, "Rh": 0.25}}, "without_it_on_the_same_k_points": {"sizes_of_spin_moments_μB": {"Co": 1.49, "Rh": 0.25}}, "list_of_orders": [{"order": "the ground state's order (spins opposed in all of the Co–Co pairs at 2.91 Å, none at 4.11 Å and none at 7.10 Å)", "energy_meV_per_magnetic_atom": -29}, {"order": "parallel spins", "energy_meV_per_magnetic_atom": 0}, {"order": "spins opposed in half of the Co–Co pairs at 2.91 Å, all at 4.11 Å and none at 7.10 Å", "energy_meV_per_magnetic_atom": 2.0}, {"order": "spins opposed in 1/4 of the Co–Co pairs at 2.91 Å, half at 4.11 Å and none at 7.10 Å", "energy_meV_per_magnetic_atom": 10.7}]}, "ground_state": {"method": "r²SCAN", "program": "dft", "energy_above_hull_meV_per_atom": 69}, "notes_on_the_results": {"notes": ["By their coarse meshes of k-points, the list's energies can be several meV off.", "Spins are opposed in all of the Co–Co pairs at 2.89 Å and in none at 4.09 Å. The spins form alternating (110) layers, 2.0 Å apart.", "This is the lowest state found from nine collinear starts. The list's distances and energies, per Co, are from rougher runs with fewer k-points, on the structure relaxed from parallel spins. With the two compared states relaxed and with the full k-points, this state lies 35 meV per Co below parallel spins. The list leaves out further states, from +17.5 up."]}}